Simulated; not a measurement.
{"step": "H2* + Cl* → HCl* + H*", "face": "Mo(111)", "about": "Part of a network of reactions for the thermal atomic layer deposition of Mo on itself. The slab was cut from the crystal at rev-vdW-DF2's lattice (a = 3.149 Å), and is 9.7 Å thick, with its lowest 50% of atoms held. In rev-vdW-DF2 its surface energy is 8% above that of the lowest face that was tried, (110). In rev-vdW-DF2's tests of this slab with Cl, CO and an adatom, a finer k-mesh than the energies' moved an energy of adsorption by up to 0.03 eV (1.5%), a wider cell (where the site was the same) by 0.010 eV (0.6%), and more held layers by 0.06 eV (3.7%), where the percentages are of those energies' mean size.", "method": "Plane-wave PAW DFT in our DFT code. rev-vdW-DF2 made the structures and vibrations, from starts that learned potentials proposed, and r²SCAN+rVV10, optB88-vdW and RPBE are single points on those structures. optB88-vdW is close kin to rev-vdW-DF2, so their agreement shows little, and RPBE has no dispersion, so it binds large fragments too weakly. A star marks what is adsorbed. Each fragment is alone in its cell on a clean face, where a film that grows is crowded and rough. Energies are electronic, with no zero-point energy unless they say so. The slab is Mo84, with its lowest 42 atoms held, in a cell of 1.20 nm² by 25 Å, with a dipole correction. Its k-mesh is 2×2 shifted for structures and 3×3 shifted for energies, which are extrapolated from a Gaussian smearing of 0.2 eV. Each energy had a search for lower electronic states. rev-vdW-DF2's also tested for a magnet, and the other methods have spin only where it found one. Reactants and products are each at their lowest found, and apart, from runs that aren't among those timed here. For a metal complex that any cycle doses, a whole silane, H2, O2, O3 and N2O, that is only among the forms in which it lands from the gas.", "search": "The learned potential PET-MAD began 36 scans and 80 guesses with the bonds half made, and refined the lowest.", "known_errors": ["Against 9 binding energies of H, O and small molecules on Ru, Rh and Ir, derived from measurements, the mean absolute error was 0.33 eV (29% of the mean size) in rev-vdW-DF2, 0.49 (43%) in r²SCAN+rVV10, 0.33 (29%) in optB88-vdW and 0.29 (25%) in RPBE. In rev-vdW-DF2, all of them were too strong. RPBE's error is mostly that of NH₃ and two alkanes, which it binds too weakly or not at all. In rev-vdW-DF2, 7 differences between them of over 0.2 eV (0.61 on average) were 25% off, and 100% had the right sign. So rev-vdW-DF2 missed our pass mark (0.2 eV and 25%, with differences under 50% off and 85% right in sign). Trends between faces are barely tested. No measured case had a halogen, a precursor or a large ligand, or was on Mo or a compound.", "A random 162 steps were searched again on PET-MAD alone, about three times as hard and from another seed. In rev-vdW-DF2 its top was over 0.1 eV lower (about 14% of a typical barrier) in 24, and that much higher in 11. Only 10 of the lower ones were converged saddles that lead to the products, and those were at most 0.5 eV lower.", "As a test of the program alone, VASP made r²SCAN+rVV10 single points on the same structures for 1099 steps of smaller fragments without spin. Its barriers differed from our DFT code's by a mean 0.004 eV (0.6% of their mean size), and by at most 0.03."], "outcome": "Its barrier is unknown, which doesn't show that the step is slow. The search with the potential found no path from these reactants to these products.", "notes": ["HCl* has no energy, as it relaxed to Cl* + H*."], "run_times": ["a search for a fragment's poses with the learned potential PET-MAD (86 atoms): 162 s on 16 vCPUs (AMD EPYC).", "a search for a step's saddles with the learned potential PET-MAD (87 atoms): 743 s on 16 vCPUs (AMD EPYC)."]}